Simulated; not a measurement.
{"formula": "Sc2O3", "space_group": "Ia-3", "property": "point defect", "of": {"defect": "interstitial C"}, "method": {"name": "DD-RSH-CAM supercell at one k-point, with the atoms relaxed from where r²SCAN left them after a search in PBEsol, and corrected for its size, with r²SCAN's changes of energy in a larger supercell of 160 atoms", "program": "VASP 6.6.1, with our DFT code for the band gap and the permittivities, and pydefect 0.10.1 for the correction", "known_error": "This sort of defect wasn't checked systematically, but donors' levels deeper than 0.1 eV were 0.4 eV from measured ones on average, and anion vacancies' 0.2 eV; those tests had no larger supercell and no relaxation in the hybrid. This method failed a later check on impurities of many sorts, though it would have passed without the cases in Ge. It missed 6 of 24 measured levels, and we allowed at most a fifth. With each missed one put at a band edge, it was off by 19% of the gap on average, and a guess of mid-gap by 28%. That leaves out 82 more, which it hadn't settled or hadn't been run for. Of the 17 in hosts other than Ge it missed 3, and was off by 14%, against that guess's 25%."}, "notes": ["Each charge's spin was chosen at a k-point that splits degenerate levels, and in PBEsol unless another came close there, so a higher one may be the true one. Only its likeliest places were calculated, so a lower one may have been missed. Only the nearest neighbours are listed, so longer bonds may be left out.", "In our tests on nine oxides of Zn, Cd or main-group metals, DD-RSH-CAM's gap was always wider than the measured one, by 0.7 eV on average. So this gap may be too wide, and levels may lie nearer one edge or both than is given.", "The remaining notes are on the crystal's structure and ground state.", "The gap in r²SCAN is typically 20 to 30% too narrow, by our tests."], "caution": "Some of these results are doubtful; see the notes after them.", "structure": {"cell": {"a": 9.836}, "sites": [["Sc", "8a", 0, 0, 0], ["Sc", "24d", 0.2859, 0, 0.25], ["O", "48e", 0.0955, 0.1415, 0.6312]], "relaxed_in": "r²SCAN", "starting_structure": "a measured one from the Crystallography Open Database"}, "values": {"host_band_gap_eV": 7.29, "stable_charges": [4, 2, 1, 0], "further_charges_may_be_stable": true, "transition_levels": [{"charges": "+4/+2", "above_valence_band_eV": 3.59, "below_conduction_band_eV": 3.7}, {"charges": "+2/+1", "above_valence_band_eV": 4.18, "below_conduction_band_eV": 3.1}, {"charges": "+1/0", "above_valence_band_eV": 4.83, "below_conduction_band_eV": 2.46}]}, "ground_state": {"method": "r²SCAN", "program": "our DFT code", "energy_above_hull_meV_per_atom": 0, "magnetic_order": "none"}, "notes_on_the_results": {"notes": ["Charges from +4 to 0 were calculated, in a supercell of 80 atoms whose images lie 9.8 Å apart. There, at one mean-value k-point, away from Γ, VASP relaxed 22 defect structures with PBEsol, and then, with r²SCAN, the best at each charge that the defect held. A relaxation stops, often at its first step in the second functional, once it is predicted to gain under 4 meV more in the first or 8 meV in the second, and that gain is counted. One that runs out of steps may have up to 50 meV left. The size correction (after Kumagai and Oba) uses a static permittivity of 15.6.", "VASP then relaxed the perfect cell and five of the defect's structures in DD-RSH-CAM, on the same lattice. The perfect cell's atoms moved by up to 0.02 Å, which gained 0.05 eV, and the defect's structures were given the same moves beforehand. The valence-band top is the perfect cell's highest level, moved by r²SCAN's step from its k-point to the true top. The gap of 7.29 eV is DD-RSH-CAM's by our DFT code on r²SCAN's structure, plus the 0.05 eV by which relaxing widened it at the cell's k-point. DD-RSH-CAM's share of exact exchange falls from 100% at short range to 24% at long range, which is the inverse of the crystal's electronic permittivity, and is half way between at 0.3 Å.", "With r²SCAN, VASP also relaxed the states that are stable or nearly so in a larger supercell, of 160 atoms whose images lie 13.9 Å apart, and corrected them likewise. That changed their energies by +0.03 eV at +4, +0.08 eV at +3, +0.08 eV at +2, 0.00 eV at +1 and −0.04 eV at 0. DD-RSH-CAM wasn't run in that cell, and its energies at those charges are given the same changes.", "As the Fermi level rises through the gap, the defect's charge goes from +4 to +2, then +1, then 0. (+4/+2) lies 3.59 eV above the valence-band top and 3.70 eV below the conduction-band bottom. It takes more than one electron at once (negative U), and there the charge +3 lies 0.30 eV higher. (+2/+1) lies 4.18 eV above the valence-band top and 3.10 eV below the conduction-band bottom. (+1/0) lies 4.83 eV above the valence-band top and 2.46 eV below the conduction-band bottom. No negative state was found to be stable in the gap.", "Counting from the valence-band top, the study from r²SCAN's energies, in HSE06's gap of 5.7 eV, has (+4/+2) at 2.46 eV; (+2/+1) at 3.03 eV; (+1/0) at 3.65 eV. That puts (+4/+2) 3.24 eV, (+2/+1) 2.67 eV and (+1/0) 2.05 eV below HSE06's conduction-band bottom.", "At a charge of +2, it has 2 O at 1.29 Å. At a charge of +1, with one unpaired electron and 53% of the atoms' spin on one C, it has 2 O at 1.40 Å. At a charge of 0, it has 2 O at 1.47 Å. At a charge of +4, it has 3 O at 1.27 Å, and one O atom has moved 0.9 Å towards it.", "The defect's own relaxation in DD-RSH-CAM gained 0.11 eV at +4, 0.07 eV at +3, 0.07 eV at +2, 0.04 eV at +1 and 0.03 eV at 0.", "The following capture's numbers are only for information, and aren't settled, since one of its two states isn't counted as stable. At a charge of +3 the defect can capture a hole from the valence-band top, which frees 3.89 eV. The atoms then move, by 2.0 amu^½ Å in mass-weighted distance, and give 2.50 eV to phonons, so the emission peaks at 1.39 eV. Of that relaxation, 0.39 eV is the correction for the cell's size, mostly for the ions' polarisation beyond it. The motion and its forces are only those within the cell. By the forces that set off that motion, the phonons' mean energy is 96 meV, and so the Huang–Rhys factor is 26. That makes the band 1.16 eV wide at half its height in the cold, and 1.18 eV at 300 K. The two states' parabolas cross 0.19 eV up, which is the classical barrier to capture without light. Any error in DD-RSH-CAM's gap passes into these energies. This capture is at the level (+4/+3), 3.89 eV above the valence-band top and 3.40 eV below the conduction-band bottom. That isn't among the levels above, since the state at a charge of +3 misses being stable by 0.30 eV where it comes nearest. In that state, with one unpaired electron and 52% of the atoms' spin on one C, it has 3 O at 1.36 Å, and one O atom has moved 0.8 Å towards it.", "No run was made at a negative charge, since the search stops where PBEsol shows no level of the defect's own for more electrons, so such a state isn't ruled out.", "The functionals r²SCAN, HSE06 and DD-RSH-CAM agree that this defect can turn positive (a donor level), and that it is stable at a charge of +4, +2, +1 and 0. A level counts here however deep it is, and needn't dope the crystal. Further charges may be stable in each. Of the levels that can be compared, (+4/+2) differs most: r²SCAN, HSE06 and DD-RSH-CAM put it 43%, 47% and 49% of the way up their gaps, and differ by 6% of the gap. These results aren't independent: each hybrid starts from r²SCAN's structures and spins and tries no other charge, and r²SCAN takes HSE06's band edges.", "Across a series of dopants between the atoms in this crystal, r²SCAN, HSE06 and DD-RSH-CAM mostly agree on the trend of the levels that all three give as values. Among 12 dopants, 86 pairs of those levels have the same charges and lie at least 5% of the gap apart in some functional, and all three put 81 of these pairs in the same order. That leaves out any level that one of them doesn't settle, on which they may agree less. On whether a dopant can turn positive, negative, both or neither anywhere in the gap, they agree for 13 of the 13 whose stable charges all three give.", "The remaining notes are on the crystal's structure and ground state.", "Only estimates put some other structures of this formula higher, so one may still be lower. They rest partly on a stored DFT result in ABINIT's r²SCAN, shifted by a fit to the scale of our DFT code's r²SCAN, and partly on a structure that a learned potential relaxed, and DFT didn't."]}, "run_times": {"this_property": ["Our DFT code, r²SCAN DFPT permittivity and Born charges with their ground state (40 atoms, 3×3×3 k-mesh, further k-points of its own for the field's response): 35 s on 16 vCPUs (AMD EPYC).", "Our DFT code, RPA@r²SCAN dielectric matrix at one q-point with its ground state (40 atoms, 1 k-point, 1,985 empty bands, 150 eV screening cutoff): 77 s on 16 vCPUs (Intel Xeon).", "Our DFT code, DD-RSH-CAM single point (40 atoms, 3×3×3 k-mesh): 1.9 min on 16 vCPUs (AMD EPYC).", "Our DFT code, DD-RSH-CAM's screened stand-in single point with band energies (40 atoms, 3×3×3 k-mesh, bands at 3 k-points): 4.7 min on 16 vCPUs (Intel Xeon).", "Our DFT code, r²SCAN single point (40 atoms, 3×3×3 k-mesh): 9 s on 4 vCPUs (AMD EPYC).", "Our DFT code, HSE06 single point with band energies (40 atoms, 3×3×3 k-mesh, bands at 3 k-points): 2.1 min on 16 vCPUs (AMD EPYC).", "Our DFT code, r²SCAN single point with band energies (40 atoms, 4×4×4 k-mesh, bands at 4 k-points): 6 s on 16 vCPUs (AMD EPYC).", "Our DFT code, r²SCAN DFPT Γ-point phonons, permittivity and Born charges with their ground state (40 atoms, 3×3×3 k-mesh, further k-points of its own for the field's response): 77 s on 16 vCPUs (AMD EPYC).", "pydefect, finite-size charge corrections, 30 runs: 2 to 3 s each on 4 vCPUs, summing to 62 s.", "Its runs, timed or not, include those on the perfect crystal, and the semilocal search for the defect's structures."]}}